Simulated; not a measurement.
{"formula": "Co2CuGa3", "space_group": "P4/mmm", "property": "Bader charges", "method": {"name": "r²SCAN, with Bader's analysis of the density", "program": "our DFT code", "known_error": "In our tests on over 100 crystals, our DFT code's and VASP's mean charges of an element differed by 0.01 e in the median, and by about 0.3 e at most, in perchlorates, where our DFT code's match a calculation with all the electrons."}, "notes": ["Sites are numbered by element in the order of the structure's list, and are given only where an element's atoms differ by 0.05 e or more.", "A Bader charge is not an oxidation state: in a salt it's usually smaller, and in an alloy it also counts how the atoms share the space.", "Our own script averages the atoms' charges, and gives any maximum of the density on a bond between two like atoms of a non-metal or metalloid to those atoms.", "Electrons between the atoms, as in an electride, count as an atom's unless the density has a maximum there.", "The remaining notes are on the crystal's structure and ground state.", "r²SCAN puts the magnetic metals Cr, Fe and Co too low in energy beside many of their compounds, so one that has been made can seem unstable, most of all where that element is among its competing phases.", "r²SCAN can give a metal moments that are too large, or that the real one lacks, and can choose the wrong order."], "caution": "The crystal's structure or ground state is in some doubt; see the notes after the results.", "values": {"mean_charges_e": {"Co": -0.32, "Cu": -0.18, "Ga": 0.28}, "charges_of_unlike_sites_e": {"Ga1": 0.32, "Ga2": 0.26}, "mean_basin_volumes_Å3": {"Co": 12.0, "Cu": 12.6, "Ga": 12.1}}, "structure": {"cell": {"a": 2.871, "c": 8.846}, "sites": [["Co", "2g", 0, 0, 0.3379], ["Cu", "1a", 0, 0, 0], ["Ga", "1d", 0.5, 0.5, 0.5], ["Ga", "2h", 0.5, 0.5, 0.1801]], "relaxed_in": "r²SCAN", "starting_structure": "a calculated one from the Alexandria database"}, "ground_state": {"method": "r²SCAN", "program": "our DFT code", "energy_above_hull_meV_per_atom": 58, "magnetic_order": "antiferromagnetic"}, "notes_on_the_results": {"notes": ["The remaining notes are on the crystal's structure and ground state.", "Against the structure on which the magnetic orders were first compared, the lowest one's relaxation strains the crystal by up to 3.4% and shifts atoms by up to 0.04 Å."]}, "run_times": {"this_property": ["Our DFT code, r²SCAN single point with Bader charges (6 atoms, 1,152 k-points, spin-polarised): 90 s on 4 vCPUs (AMD EPYC)."]}}